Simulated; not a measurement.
{"formula": "C4H6N4O2", "space_group": "Cmcm", "property": "phonon spectrum", "method": {"name": "harmonic phonons by finite displacements in r²SCAN+rVV10", "program": "Our DFT code for the forces and phonopy 4.13 for the interpolation, with our own scripts for the force constants and sums", "known_error": "In our tests of r²SCAN, 11 of 136 crystals with a measured structure had an imaginary mode, and in 7 crystals whose lowest mode was at 20i to 73i cm⁻¹, VASP's lay within 9 cm⁻¹ of it."}, "notes": ["The LO–TO splitting is from Born charges and ε∞ found by perturbation theory in our DFT code with r²SCAN.", "The optical frequencies at Γ are without the shift of the longitudinal modes.", "The zone's boundary is listed only where a wave doubles the cell.", "The low modes, which move whole molecules or free atoms against one another, weren't tested against measurement.", "A negative frequency is an imaginary one.", "Wavevectors q are in the reciprocal axes of the conventional cell.", "The remaining notes are on the crystal's structure and ground state.", "In a crystal of molecules, the gap in r²SCAN+rVV10 was typically 35 to 45% narrower than by G₀W₀ in our tests."], "caution": "Some of these results are doubtful; see the notes after them.", "values": {"has_imaginary_modes": null, "highest_frequency_cm-1": 3347, "optical_frequencies_at_gamma_cm-1": [18, 68, 69, 88, 92, 110, 112, 114, 125, 139, 172, 181, 191, 211, 222, 373, 402, 464, 471, 477, 518, 592, 609, 621, 643, 674, 678, 684, 694, 697, 699, 703, 721, 731, 735, 739, 742, 780, 780, 785, 797, 858, 858, 895, 896, 1015, 1022, 1024, 1028, 1050, 1050, 1112, 1113, 1124, 1126, 1130, 1150, 1253, 1255, 1258, 1261, 1261, 1262, 1360, 1360, 1435, 1441, 1454, 1460, 1473, 1482, 1488, 1493, 1498, 1502, 1514, 1528, 1679, 1691, 1700, 1789, 3104, 3104, 3108, 3108, 3223, 3225, 3225, 3227, 3268, 3270, 3296, 3325], "highest_longitudinal_frequency_at_gamma_cm-1": 3338, "frequencies_at_zone_boundary_cm-1": {"q = (0, 0, 1/2)": [37, 37, 42, 42, 64, 64, 73, 73, 114, 114, 116, 116, 147, 147, 206, 206, 209, 209, 383, 383, 474, 474, 492, 492, 607, 607, 625, 625, 676, 676, 692, 692, 699, 699, 718, 718, 726, 726, 752, 752, 776, 776, 795, 795, 858, 858, 896, 896, 1018, 1018, 1027, 1027, 1050, 1050, 1113, 1113, 1128, 1128, 1152, 1152, 1256, 1256, 1257, 1257, 1262, 1262, 1362, 1362, 1438, 1438, 1457, 1457, 1477, 1477, 1491, 1491, 1500, 1500, 1521, 1521, 1685, 1685, 1786, 1786, 3104, 3104, 3108, 3108, 3224, 3224, 3227, 3227, 3269, 3269, 3324, 3324], "q = (1, 0, 0)": [39, 40, 62, 64, 89, 96, 103, 104, 110, 112, 112, 125, 133, 161, 185, 195, 210, 213, 373, 396, 468, 470, 481, 517, 592, 600, 606, 611, 642, 648, 679, 686, 686, 696, 734, 734, 735, 743, 760, 765, 770, 778, 792, 822, 859, 863, 886, 886, 1014, 1017, 1019, 1020, 1047, 1048, 1120, 1121, 1121, 1128, 1134, 1135, 1269, 1270, 1270, 1272, 1273, 1274, 1363, 1380, 1426, 1432, 1452, 1460, 1461, 1470, 1494, 1497, 1497, 1498, 1539, 1547, 1677, 1696, 1712, 1730, 3104, 3104, 3108, 3108, 3224, 3224, 3226, 3227, 3264, 3268, 3313, 3347], "q = (1/2, 1/2, 0)": [40, 46, 67, 84, 88, 96, 102, 104, 107, 117, 129, 144, 148, 171, 171, 171, 193, 206, 390, 396, 474, 477, 497, 499, 603, 609, 610, 640, 664, 670, 678, 684, 695, 710, 728, 739, 739, 741, 741, 763, 769, 776, 783, 798, 857, 858, 892, 897, 1016, 1018, 1019, 1021, 1051, 1053, 1117, 1119, 1123, 1128, 1130, 1131, 1257, 1262, 1264, 1267, 1268, 1272, 1359, 1368, 1442, 1449, 1456, 1466, 1468, 1474, 1482, 1482, 1501, 1502, 1534, 1538, 1679, 1698, 1701, 1734, 3104, 3104, 3108, 3108, 3238, 3239, 3248, 3248, 3276, 3280, 3297, 3310], "q = (1/2, 1/2, 1/2)": [49, 49, 65, 65, 78, 78, 100, 100, 126, 126, 139, 139, 154, 154, 177, 177, 202, 202, 390, 390, 474, 474, 502, 502, 606, 606, 627, 627, 659, 659, 683, 683, 705, 705, 733, 733, 739, 739, 754, 754, 771, 771, 790, 790, 858, 858, 893, 893, 1017, 1017, 1020, 1020, 1052, 1052, 1118, 1118, 1126, 1126, 1131, 1131, 1259, 1259, 1265, 1265, 1271, 1271, 1364, 1364, 1443, 1443, 1462, 1462, 1477, 1477, 1478, 1478, 1501, 1501, 1536, 1536, 1685, 1685, 1722, 1722, 3104, 3104, 3108, 3108, 3238, 3238, 3247, 3247, 3281, 3281, 3300, 3300], "q = (1, 0, 1/2)": [59, 59, 65, 65, 81, 81, 91, 91, 116, 116, 124, 124, 139, 139, 203, 203, 205, 205, 381, 381, 476, 476, 493, 493, 601, 601, 605, 605, 645, 645, 686, 686, 688, 688, 731, 731, 741, 741, 763, 763, 772, 772, 809, 809, 861, 861, 886, 886, 1015, 1015, 1022, 1022, 1048, 1048, 1121, 1121, 1123, 1123, 1134, 1134, 1270, 1270, 1272, 1272, 1273, 1273, 1372, 1372, 1429, 1429, 1457, 1457, 1465, 1465, 1494, 1494, 1498, 1498, 1543, 1543, 1686, 1686, 1722, 1722, 3104, 3104, 3108, 3108, 3224, 3224, 3227, 3227, 3266, 3266, 3330, 3330]}, "dispersion_cm-1": {"(ζ, 0, 0)": {"ζ = 0": [0, 0, 0, 18, 68, 69, 88, 92, 111, 112, 114, 139, 139, 172, 181, 191, 211, "…", 3268, 3270, 3296, 3325, 3338], "ζ = 5/12*": [-30, 22, 63, 81, 85, 87, 102, 104, 119, 121, 128, 139, 154, 159, 160, "…", 3256, 3275, 3279, 3291, 3342], "ζ = 1/2": [-21, 47, 66, 79, 87, 95, 98, 115, 119, 124, 132, 143, 152, 162, 169, "…", 3249, 3271, 3284, 3287, 3342], "ζ = 1": [39, 40, 62, 64, 89, 96, 103, 104, 110, 112, 112, 125, 133, 161, 185, "…", 3227, 3264, 3268, 3313, 3347]}, "(0, ζ, 0)": {"ζ = 0": [0, 0, 0, 18, 68, 69, 88, 92, 111, 112, 114, 125, 139, 172, 181, 191, 211, "…", 3227, 3268, 3270, 3296, 3329], "ζ = 1/2*": [44, 51, 63, 71, 84, 84, 90, 100, 103, 111, 120, 123, 126, 173, 185, "…", 3233, 3265, 3268, 3306, 3340], "ζ = 1": [39, 40, 62, 64, 89, 96, 103, 104, 110, 112, 112, 125, 133, 161, 185, "…", 3227, 3264, 3268, 3313, 3347]}, "(0, 0, ζ)": {"ζ = 0": [0, 0, 0, 18, 69, 70, 88, 92, 111, 112, 114, 125, 139, 172, 185, 191, 211, "…", 3227, 3268, 3270, 3322, 3325], "ζ = 1/4*": [18, 20, 37, 38, 59, 60, 86, 96, 99, 111, 122, 123, 138, 161, 196, "…", 3227, 3268, 3270, 3323, 3325], "ζ = 1/2": [37, 37, 42, 42, 64, 64, 73, 73, 114, 114, 116, 116, 147, 147, 206, 206, 209, 209, 383, 383, 474, 474, 492, 492, 607, 607, 625, 625, 676, 676, "…", 3108, 3108, 3224, 3224, 3227, 3227, 3269, 3269, 3324, 3324]}}, "density_of_states": {"bin_width_cm-1": 200, "percent_of_modes": [17, 4, 5, 20, 5, 12, 8, 12, 4, 0, 0, 0, 0, 0, 0, 4, 8], "percent_imaginary": 0.1}, "mean_frequency_cm-1": null, "zero_point_energy_meV_per_atom": null, "vibrational_entropy_J_per_K_mol_atoms": null, "isochoric_heat_capacity_J_per_K_mol_atoms": null}, "structure": {"cell": {"a": 7.403, "b": 6.997, "c": 10.548}, "sites": [["C", "8f", 0, 0.2019, 0.0679], ["C", "8g", 0.1057, 0.0508, 0.25], ["H", "8g", 0.1655, 0.9088, 0.25], ["H", "16h", 0.2231, 0.3377, 0.5974], ["O", "8f", 0, 0.2801, 0.5381], ["N", "16h", 0.1493, 0.1519, 0.1345]], "relaxed_in": "r²SCAN+rVV10", "starting_structure": "a measured one from the Crystallography Open Database"}, "ground_state": {"method": "r²SCAN+rVV10", "program": "our DFT code", "energy_above_hull_meV_per_atom": 77, "magnetic_order": "none"}, "notes_on_the_results": {"notes": ["The force constants are from frozen waves at 6 distinct wavevectors, on a superlattice that is at least 10 Å across. One more wave was calculated, where the interpolation was imaginary.", "It isn't settled whether any mode is imaginary. The lowest calculated mode is 21i cm⁻¹ at q = (1/2, 0, 0). That mode's stiffness is within the calculation's noise of zero. It has 68% of its kinetic energy on N and 21% on O, and moves the atoms mostly along b. N moves furthest.", "The sums over the modes don't count as values, since they need every mode to be real, which is in doubt. With every imaginary mode taken as a real one of the same size, the sums over the zone give a mean frequency of 1134 cm⁻¹, a zero-point energy of 211.0 meV per atom, and at 298 K an entropy of 9.6 and a heat capacity of 8.8 J/(K·mol of atoms). The lowest gap in the spectrum runs from 222 to 373 cm⁻¹.", "The dispersion's lines are in the reciprocal axes of the conventional cell, and run from Γ up to the wave that doubles the primitive cell. A point with * is interpolated, which is least sure for the lowest branches, and can make a real mode imaginary. At ζ = 0 the longitudinal modes have their shift for that direction. A mode with * that lies below the lowest calculated one may be the interpolation's own error. Here the interpolation may well make the lowest modes too soft. Only the lowest and the highest modes are listed, and … stands for the rest.", "The remaining notes are on the crystal's structure and ground state.", "Its volume ends 7% smaller and its cell's b ends 7% shorter than in the measured structure from which it began. The calculation leaves out thermal and zero-point expansion."]}, "run_times": {"this_property": ["Our DFT code, r²SCAN+rVV10 single point, 2 runs (32 atoms): 10 s (48 k-points) and 21 s (64 k-points) on 4 vCPUs (Intel Xeon).", "Our DFT code, r²SCAN+rVV10 single point, 131 runs: from 5 s (32 atoms, 64 k-points) to 60 s (64 atoms, 32 k-points) on 16 vCPUs, summing to 44 min.", "Our DFT code, r²SCAN DFPT permittivity and Born charges with their ground state (32 atoms, 48 k-points, further k-points of its own for the field's response): 31 s on 4 vCPUs (Intel Xeon 6975P-C).", "phonopy, phonon spectrum and thermal properties from given force constants (32 atoms): 7 s on 4 vCPUs (AMD EPYC).", "phonopy, phonon density of states from given force constants (32 atoms): 3 s on 4 vCPUs (AMD EPYC).", "phonopy, phonon dispersion from given force constants (32 atoms): 2 s on 4 vCPUs (AMD EPYC).", "Together these used 12 vCPU-hours."]}}